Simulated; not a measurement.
{"material": "amorphous Zn₆₄Ga₃₁In₅ oxide", "family": "amorphous oxide semiconductors", "design": {"base": "Zn", "second": "In", "second_percent": 5, "third": "Ga", "third_percent": 31, "fourth": null, "fourth_percent": 0}, "nominal_atomic_percent": {"Ga": 14.22, "In": 2.29, "O": 54.13, "Zn": 29.36}, "method": "One cell of this glass, which learned potentials quenched from the melt and DFT then relaxed. One cell's values scatter about the glass's. Springs kept the hot anions from pairing. So fast a quench leaves more disorder than a real glass has, and the composition may really crystallise or unmix. VASP then calculated the cells in r²SCAN+rVV10 at one k-point, without spin. A cell counts as relaxed if no force is over 0.15 eV/Å. A learned potential proposes how the ions follow a strain or a field, and directions in which it slides are pinned. That can leave one cell's modulus a fifth too high. The moduli are Voigt's averages, an upper bound. Neighbours are counted within 1.32 times the cation's usual distance to its three nearest anions, and their means are over the cations. The mean bond length averages each kind of bond's median. The formation energy is from the elements' crystals and molecules, whose runs had their own cutoff and k-meshes, with no correction. The electrons' responses are plain r²SCAN's. ε∞ is from our DFT code, by perturbation theory on a 3×3×3 mesh, with the cells as VASP had relaxed them. The ions' part of κ is VASP's, with Born charges from a finite field at one k-point. The spectrum is VASP's, of independent electrons on a 3×3×3 mesh, with the empty bands raised by HSE06's shift. Tauc's line is fitted where α is 30,000 to 200,000 per cm, and no gap is given where it ends well below the cells' lowest transitions. The index is at 633 nm, from our DFT code's ε∞, with that spectrum's dispersion.", "check_against_measurements": {"summary": "Against measurements on dense films and bulk glasses of oxides and oxynitrides, this method's mean error, and its root-mean-square error in a change, were: density 1% low and 5% (45 cases); Young's modulus 18% low and 21% (29 cases); index 1% high and 3% (34 cases); dielectric constant κ 3% low and 37% (76 cases); Tauc gap 13% low and 23% (31 cases, and 1 with no value). Over amorphous materials of all sorts, they were 1% high and 2% for 50 bond lengths, and 1% high and 13% for 53 coordination numbers. No formation energy or thermal conductivity was compared. Those cases had ε∞ from VASP's finite field at one k-point, so the index and κ with our DFT code's ε∞ haven't been compared with measurements.", "properties": {"density": {"bar": "met", "least_change_taken_as_resolved": "12%"}, "Young's modulus": {"bar": "missed, with an error in a change of 21% (23% among films), against a bar of 11% and 64% for predicting no change", "least_change_taken_as_resolved": "26%"}, "refractive index": {"bar": "missed, with an error in a change of 4.1% among films, against a bar of 3.5% and 19% for predicting no change", "least_change_taken_as_resolved": "7%"}, "dielectric constant κ": {"bar": "missed, with an error in a change of 37% (45% among films), against a bar of 15% and 90% for predicting no change", "least_change_taken_as_resolved": "57%"}, "mean bond length": {"bar": "missed, with an error in a change of 2.7% among films, against a bar of 2% and 22% for predicting no change", "least_change_taken_as_resolved": "4%"}, "mean coordination number": {"bar": "missed, with an error in a change of 13% (15% among films), against a bar of 10% and 69% for predicting no change", "least_change_taken_as_resolved": "17%"}}}, "atoms_in_the_cell": {"Ga": 14, "In": 2, "O": 53, "Zn": 29}, "density_g_per_cm3": 5.379, "youngs_modulus_gpa": 99.23, "mean_coordination": 4.311, "mean_bond_length_angstrom": 1.96, "formation_energy_ev_per_atom": -1.699, "static_dielectric_constant": 12.113, "refractive_index": 2.03, "bulk_modulus_gpa": 94.001, "shear_modulus_gpa": 37.472, "electronic_dielectric_constant": 3.92, "hse06_gap_between_levels_at_gamma_ev": 2.515, "failures": [], "structure_from_the_learned_potential": {"cubic_cell_side_angstrom": 10.718, "positions_angstrom": {"Ga": [[3.594, 9.994, 10.193], [1.015, 0.5, 8.298], [7.802, 5.548, 0.937], [7.46, 8.885, 0.465], [6.888, 6.904, 9.12], [4.342, 4.625, 8.304], [1.106, 3.772, 8.755], [0.747, 4.254, 1.23], [9.396, 2.363, 3.59], [10.116, 6.293, 9.833], [9.169, 4.17, 6.58], [10.588, 9.556, 10.462], [10.177, 10.128, 2.51], [6.962, 1.861, 6.495]], "In": [[9.674, 10.586, 5.414], [9.03, 2.077, 0.651]], "O": [[10.532, 0.908, 3.748], [2.498, 4.861, 8.213], [1.679, 6.193, 5.219], [5.148, 1.928, 6.261], [0.686, 8.796, 2.829], [1.106, 2.035, 9.391], [7.915, 1.865, 2.477], [9.175, 9.147, 1.014], [4.377, 2.952, 9.159], [9.73, 3.828, 4.68], [3.918, 8.193, 10.007], [8.642, 9.748, 3.617], [8.041, 5.47, 5.997], [2.37, 0.841, 6.998], [2.608, 8.01, 7.584], [4.158, 9.369, 5.695], [0.349, 4.658, 10.179], [0.553, 9.182, 5.867], [1.131, 5.575, 2.452], [2.089, 3.29, 4.681], [10.671, 0.427, 0.891], [0.048, 6.792, 8.132], [10.156, 10.053, 8.706], [9.499, 6.108, 0.94], [8.676, 8.881, 6.246], [9.667, 6.887, 3.891], [10.105, 3.23, 1.965], [7.178, 5.053, 2.694], [1.778, 10.052, 9.608], [4.713, 5.05, 6.548], [3.309, 0.306, 0.909], [2.178, 3.056, 1.319], [6.218, 10.221, 0.643], [0.172, 3.887, 7.145], [4.359, 7.467, 2.526], [6.072, 7.609, 7.53], [6.731, 7.077, 0.523], [7.94, 3.089, 7.518], [3.728, 5.371, 0.606], [8.045, 1.361, 9.819], [5.414, 10.559, 3.575], [8.38, 5.786, 9.242], [7.579, 8.68, 9.34], [5.805, 5.353, 9.157], [0.507, 7.774, 10.579], [4.831, 2.508, 1.905], [7.195, 0.354, 7.564], [6.364, 7.354, 4.546], [7.517, 3.797, 0.354], [4.659, 10.53, 8.75], [10.45, 1.176, 6.907], [4.087, 4.845, 3.552], [8.065, 1.459, 5.065]], "Zn": [[8.199, 8.022, 4.511], [3.301, 4.849, 5.319], [2.349, 9.55, 6.304], [4.719, 0.407, 5.298], [8.5, 5.384, 4.09], [3.267, 3.132, 3.024], [6.229, 6.171, 6.173], [4.862, 8.62, 3.994], [7.247, 0.345, 3.538], [10.169, 8.417, 7.416], [1.142, 2.296, 6.014], [1.665, 6.308, 7.141], [10.567, 7.254, 2.01], [0.666, 7.764, 4.517], [6.456, 0.247, 9.521], [3.006, 6.014, 2.319], [6.54, 3.265, 2.06], [7.295, 4.012, 9.141], [7.233, 9.166, 7.425], [1.691, 1.319, 0.551], [4.432, 8.575, 7.784], [0.728, 4.781, 4.256], [2.025, 7.868, 9.42], [4.973, 0.53, 1.796], [5.582, 6.048, 3.279], [3.962, 3.499, 0.306], [4.708, 7.005, 0.566], [4.032, 1.514, 7.914], [8.994, 0.984, 8.231]]}}, "structure_relaxed_by_dft": {"cubic_cell_side_angstrom": 10.683, "positions_angstrom": {"Ga": [[3.578, 9.953, 10.185], [1.011, 0.469, 8.258], [7.797, 5.514, 0.911], [7.441, 8.871, 0.518], [6.836, 6.937, 9.114], [4.33, 4.638, 8.293], [1.131, 3.73, 8.717], [0.695, 4.276, 1.226], [9.35, 2.355, 3.592], [10.089, 6.244, 9.787], [9.174, 4.194, 6.563], [10.576, 9.503, 10.411], [10.187, 10.108, 2.501], [6.929, 1.909, 6.456]], "In": [[9.639, 10.549, 5.392], [8.979, 2.084, 0.642]], "O": [[10.53, 0.915, 3.754], [2.496, 4.885, 8.234], [1.716, 6.162, 5.184], [5.106, 1.977, 6.234], [0.744, 8.774, 2.789], [1.139, 1.996, 9.354], [7.873, 1.852, 2.453], [9.192, 9.036, 1.022], [4.382, 2.954, 9.137], [9.703, 3.836, 4.672], [3.939, 8.154, 9.956], [8.625, 9.727, 3.583], [8.046, 5.506, 5.98], [2.375, 0.82, 6.957], [2.575, 7.95, 7.555], [4.154, 9.323, 5.712], [0.309, 4.588, 10.115], [0.543, 9.14, 5.822], [1.123, 5.58, 2.458], [2.104, 3.274, 4.659], [10.619, 0.426, 0.877], [10.647, 6.685, 8.034], [10.114, 9.982, 8.652], [9.525, 5.996, 0.964], [8.63, 8.865, 6.219], [9.656, 6.882, 3.866], [10.058, 3.209, 1.972], [7.164, 5.027, 2.677], [1.766, 9.979, 9.583], [4.73, 5.035, 6.537], [3.26, 0.275, 0.954], [2.146, 3.074, 1.303], [6.196, 10.205, 0.702], [0.222, 3.862, 7.097], [4.323, 7.471, 2.516], [6.05, 7.598, 7.498], [6.727, 7.071, 0.579], [7.923, 3.115, 7.505], [3.687, 5.372, 0.617], [8.049, 1.28, 9.794], [5.38, 10.537, 3.605], [8.315, 5.807, 9.28], [7.481, 8.731, 9.334], [5.755, 5.385, 9.188], [0.514, 7.697, 10.505], [4.792, 2.504, 1.896], [7.153, 0.385, 7.502], [6.352, 7.341, 4.509], [7.481, 3.759, 0.333], [4.64, 10.502, 8.737], [10.416, 1.167, 6.876], [4.102, 4.832, 3.536], [8.053, 1.488, 5.032]], "Zn": [[8.185, 7.999, 4.486], [3.329, 4.821, 5.3], [2.333, 9.493, 6.277], [4.675, 0.416, 5.324], [8.487, 5.375, 4.058], [3.242, 3.135, 3.001], [6.227, 6.174, 6.138], [4.849, 8.603, 3.99], [7.208, 0.344, 3.51], [10.126, 8.354, 7.368], [1.152, 2.263, 5.971], [1.62, 6.257, 7.099], [10.504, 7.256, 1.989], [0.72, 7.723, 4.466], [6.446, 0.204, 9.499], [2.982, 6.026, 2.342], [6.496, 3.258, 2.062], [7.232, 4.021, 9.1], [7.168, 9.17, 7.369], [1.675, 1.327, 0.581], [4.398, 8.538, 7.761], [0.737, 4.756, 4.238], [2.056, 7.785, 9.4], [4.929, 0.537, 1.825], [5.576, 6.046, 3.232], [3.929, 3.503, 0.306], [4.712, 6.972, 0.566], [4.02, 1.515, 7.9], [8.96, 0.966, 8.183]]}}, "run_times": ["r²SCAN response to a field in our DFT code, 4 runs (96 to 98 atoms): 24 to 29 s each on one H100."]}